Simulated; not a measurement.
{"formula": "BaB6", "space_group": "Pm-3m", "property": "the elastic constants, and the bulk, shear and Young's moduli, in HSE06", "method": {"name": "small strains in HSE06, starting from the crystal as relaxed in HSE06", "program": "dft", "run_in": "HSE06", "as_run": ["The DFT code strained the relaxed crystal in HSE06. Its stresses are corrected for a coarse k-mesh by runs of r²SCAN. r²SCAN has next to no gap there, so that correction is rough."], "in_general": "The crystal is relaxed in HSE06, with D3 dispersion if its ground state is in HSE06+D3 or has layers, chains or molecules, and strained slightly along each independent direction, in its magnetic order. Each cell's atoms are relaxed on a coarse k-mesh, and r²SCAN's change of stress on a fine one corrects for that, except in magnetic, correlated or nearly gapless insulators. The moduli are Hill's means at 0 K. The DFT code relaxes the crystal and each strained cell's atoms, and gives the stresses. Our own scripts combine them and fit the constants."}, "caution": "Some of these results are doubtful; see the notes after them.", "structure": {"cell": {"a": 4.256}, "sites": [["Ba", "1a", 0, 0, 0], ["B", "6f", 0.206, 0.5, 0.5]], "relaxed_in": "HSE06", "starting_structure": "a measured one from the Crystallography Open Database"}, "values": {"bulk_modulus_in_HSE06_in_GPa": 151, "shear_modulus_in_HSE06_in_GPa": 140, "Young's_modulus_in_HSE06_in_GPa": 320}, "notes_on_the_results": {"notes": ["The DFT code strained the relaxed crystal in HSE06. Its stresses are corrected for a coarse k-mesh by runs of r²SCAN. r²SCAN has next to no gap there, so that correction is rough.", "Elastic constants in GPa (atoms relaxed under strains of about 2%): C₁₁ = 406, C₁₂ = 24.3, C₄₄ = 113.", "A polycrystal, by Hill's mean: bulk modulus 151 GPa, shear modulus 140 GPa, Young's modulus 320 GPa, Poisson's ratio 0.15.", "With 256 k-points on the coarse mesh in place of 128, the bulk and shear moduli are 151 and 139 GPa, and single strains' stiffnesses move by up to 1%.", "Held at the hybrid's lattice and not its own, and with its atoms relaxed, r²SCAN gives a bulk modulus of 155 GPa and a shear modulus of 142 GPa."], "on_the_method": {"caveats": ["With 256 k-points on the coarse mesh in place of 128, the bulk and shear moduli are 151 and 139 GPa, and single strains' stiffnesses move by up to 1%."]}}, "run_times": {"this_calculation": ["r²SCAN relaxation in a fixed cell for the elastic constants, 3 runs (7 atoms, 16×16×16 k-mesh): from 7 s (5 steps) to 56 s (4 steps) on 16 vCPUs (AMD EPYC), summing to 85 s.", "HSE06 relaxation in a fixed cell for the elastic constants, 2 runs (7 atoms, 128 k-points): 29 s (4 steps) and 38 s (6 steps) on 16 vCPUs (AMD EPYC).", "r²SCAN single point for the elastic constants, 4 runs (7 atoms): from 2 s (256 k-points) to 4 s (128 k-points) on 4 vCPUs, summing to 12 s.", "r²SCAN single point for the elastic constants, 2 runs (7 atoms, 16×16×16 k-mesh): 8 to 10 s each on 16 vCPUs (Intel Xeon).", "HSE06 single point for the elastic constants, 2 runs (7 atoms, 256 k-points): 40 to 45 s each on 16 vCPUs (Intel Xeon).", "Together these used 69 vCPU-minutes."]}}